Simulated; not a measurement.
{"conductor": "Au (fcc)", "space_group": "Fm-3m (225)", "shape": "a free-standing wire along [110]", "atoms_in_the_bare_cut's_repeat": "Au14", "nominal_diameter_nm_at_r²SCAN's_lattice": 1.04, "series": ["The wires of Au (fcc) along [110]"], "about": "The ballistic conductance counts the channels that are open along the current, with the atoms at rest. It's the most that this perfect periodic structure could pass, with ideal contacts, and isn't a resistivity: a real line conducts far less once it's longer than a mean free path, and roughness can scatter its surface's states most.", "method": "Plane-wave PAW DFT in VASP, in r²SCAN, PBEsol, RPBE and PBEsol+SOC, at 450 eV, with the datasets Au, about 11 Å of vacuum and no dipole correction. The structure is r²SCAN's, and in PBEsol and RPBE it's scaled evenly to that method's own bulk volume, without being relaxed again. PBEsol+SOC adds spin–orbit coupling to PBEsol's converged potential, without further self-consistency. The self-consistent run, which gives the work function, has a Gaussian smearing of 0.06 eV, and k-points that span 60 Å or more. In its fixed potential we took the bands and their slopes at 60 k-points in r²SCAN, on a mesh that is 3 times as fine near the Fermi level. Our own script then continued each level linearly across its cell of that mesh, found the chemical potential at 300 K, and averaged the number of open channels over the electrons' energies. The bulk's values are calculated likewise, along the same direction. The nominal diameter and cross-section are those of a cylinder that holds the conductor's atoms at the bulk's mean volume for an atom. The excess energy is at 0 K, over as much of the bulk crystal as its atoms make. 1 fΩ m² is 10⁻¹⁵ Ω m², and one quantum is 77.5 µS.", "structure_found_by": "Of the round cuts of about this diameter through the crystal, we took the one that breaks the fewest bonds for its girth, by a count of bonds and not by DFT. It keeps r²SCAN's bulk lattice along its axis, in the shortest repeat. PBEsol relaxed all its atoms, both as cut and from a shaken start with no symmetry. The shaken one ended no lower, to within 6 meV, so r²SCAN then relaxed the other. Longer repeats and other packings weren't searched, so it needn't be the lowest form, and a real wire might reconstruct or break up. r²SCAN's relaxation has 0.1 eV of smearing, and k-points that span 40 Å or more. With those it also tried a start with parallel moments and one with mixed signs. No moment of 0.1 μB stayed that lowers the cell by 3 meV, so the final runs start with no spin. r²SCAN was also searched again with its final run's settings, from parallel and mixed moments, and the lowest settled state is taken if it's over 3 meV lower, in that method alone and with no further relaxation.", "tests": "Our sums gave free electrons' exact conductance within 1% in one, two and three dimensions, but they can miscount at a node or a small gap, usually upwards, unless the mesh there is very fine. Several metals' bulk conductances are within about 1% of those that a second code, our DFT code, gave by another method, and CoSi's and CuAl2's within 3%. A finer mesh moved most tested bulks' by at most about 1%. In six wires, of Cu, Ru, Mo, NiAl, CoSi and NbAs, a cutoff of 600 eV, 5 Å more vacuum or denser k-points in the self-consistent run moved r²SCAN's conductance by at most 1.3%, its excess energy by 0.2% and its work function by 0.09 eV (2%). Two other settings matter more. ", "lab_check": "The conductance hasn't been checked against measurements. The work functions missed our check, on 24 clean faces of ten elements, in films of 1.5 nm or more, against Derry, Kern and Worth's recommended values (as arXiv:1902.07811 quotes them). On average r²SCAN's were 0.28 eV (5.9%) off, PBEsol's 0.20 eV (4.2%) and RPBE's 0.41 eV (8.7%), mostly too low, where our mark was 5%. Their changes between faces were 38 to 43% off, against a mark of 35%, though about 89% had the right sign.", "results": {"r²SCAN": {"ballistic_conductance_along": {"[110]": {"in_quanta_of_2e2_over_h": 11.1, "per_area_of_the_cross_section_per_fOhm_m2": 1.02, "the_bulk's_per_fOhm_m2": 0.902, "over_the_bulk's": 1.13, "quanta_with_the_chemical_potential_shifted_by_eV": {"-0.2": 10.1, "-0.1": 10.9, "+0.1": 11.6, "+0.2": 12.0}, "conductivity_over_the_bulk's_if_all_states_had_one_lifetime": 1.06}}, "density_of_states_at_the_chemical_potential_per_eV_and_atom_of_the_conductor": 0.34, "the_bulk's_density_of_states": 0.27, "work_function_eV": 5.06, "excess_energy_eV_per_atom": 0.45, "excess_energy_per_nominal_surface_J_m2": 1.06}, "PBEsol": {"lengths_scaled_by": 0.9891, "ballistic_conductance_along": {"[110]": {"in_quanta_of_2e2_over_h": 11.6, "per_area_of_the_cross_section_per_fOhm_m2": 1.09, "the_bulk's_per_fOhm_m2": 0.918, "over_the_bulk's": 1.19, "quanta_with_the_chemical_potential_shifted_by_eV": {"-0.2": 10.2, "-0.1": 11.0, "+0.1": 11.5, "+0.2": 11.6}, "conductivity_over_the_bulk's_if_all_states_had_one_lifetime": 1.06}}, "density_of_states_at_the_chemical_potential_per_eV_and_atom_of_the_conductor": 0.423, "the_bulk's_density_of_states": 0.284, "work_function_eV": 5.17, "excess_energy_eV_per_atom": 0.497, "excess_energy_per_nominal_surface_J_m2": 1.2}, "RPBE": {"lengths_scaled_by": 1.0173, "ballistic_conductance_along": {"[110]": {"in_quanta_of_2e2_over_h": 10.9, "per_area_of_the_cross_section_per_fOhm_m2": 0.971, "the_bulk's_per_fOhm_m2": 0.873, "over_the_bulk's": 1.11, "quanta_with_the_chemical_potential_shifted_by_eV": {"-0.2": 9.66, "-0.1": 10.8, "+0.1": 11.6, "+0.2": 12.0}, "conductivity_over_the_bulk's_if_all_states_had_one_lifetime": 1.06}}, "density_of_states_at_the_chemical_potential_per_eV_and_atom_of_the_conductor": 0.365, "the_bulk's_density_of_states": 0.295, "work_function_eV": 4.9, "excess_energy_eV_per_atom": 0.287, "excess_energy_per_nominal_surface_J_m2": 0.65}, "PBEsol+SOC": {"lengths_scaled_by": 0.9891, "ballistic_conductance_along": {"[110]": {"in_quanta_of_2e2_over_h": 11.7, "per_area_of_the_cross_section_per_fOhm_m2": 1.1, "the_bulk's_per_fOhm_m2": 0.917, "over_the_bulk's": 1.2, "quanta_with_the_chemical_potential_shifted_by_eV": {"-0.2": 10.6, "-0.1": 11.0, "+0.1": 11.7, "+0.2": 11.3}, "conductivity_over_the_bulk's_if_all_states_had_one_lifetime": 1.07}}, "density_of_states_at_the_chemical_potential_per_eV_and_atom_of_the_conductor": 0.43, "the_bulk's_density_of_states": 0.3}}, "agreement_on_the_conductance_per_area": {"[110]": {"range_across_methods_as_percent_of_their_mean": 12, "it_is": "above the bulk's in every method"}}, "inside_the_wire": {"about": "In r²SCAN. The shares of the conductance along [110] weigh each state by its projections on the atoms' spheres, which favour d orbitals.", "a_bond_joins_atoms_of_the_ideal_cut_within_A": 3.5, "percent_of_the_bulk's_bonds_lost": 25, "mean_change_in_a_bond's_length_percent": -0.9, "widest_distance_across_between_nuclei_A": 8.4, "percent_of_atoms_that_lost_a_bond": 71, "percent_of_the_conductance_on_those": 72}, "structure_in_r²SCAN": {"repeat_A": [[2.9184, 0.0, 0.0]], "currents'_directions": {"[110]": [1.0, 0.0, 0.0]}, "atoms_A": [["Au", 0.0, 5.765, 7.421], ["Au", 1.459, 6.592, 9.735], ["Au", 0.0, 4.135, 9.727], ["Au", 1.459, 3.308, 7.413], ["Au", 1.459, 8.443, 7.291], ["Au", 1.459, 4.996, 4.854], ["Au", 0.0, 7.363, 5.162], ["Au", 1.459, 4.904, 12.294], ["Au", 0.0, 2.608, 5.099], ["Au", 0.0, 9.007, 9.624], ["Au", 1.459, 1.457, 9.857], ["Au", 0.0, 7.292, 12.048], ["Au", 0.0, 0.893, 7.524], ["Au", 0.0, 2.537, 11.986]]}, "run_times": ["r²SCAN relaxation of a bulk crystal, in VASP, 2 runs (1 atoms): 11 to 29 s each on 16 vCPUs (AMD EPYC, Intel Xeon).", "r²SCAN bands of a bulk crystal, in VASP (1 atoms): 140 s on 16 vCPUs (AMD EPYC).", "PBEsol relaxation of a bulk crystal, in VASP, 2 runs (1 atoms): 5 to 12 s each on 16 vCPUs (AMD EPYC).", "PBEsol bands of a bulk crystal, in VASP (1 atoms): 50 s on 16 vCPUs (AMD EPYC).", "RPBE relaxation of a bulk crystal, in VASP, 2 runs (1 atoms): 8 to 11 s each on 16 vCPUs (AMD EPYC).", "RPBE bands of a bulk crystal, in VASP (1 atoms): 76 s on 16 vCPUs (Intel Xeon).", "PBEsol bands with spin–orbit coupling of a bulk crystal, in VASP (1 atoms): 169 s on 16 vCPUs (Intel Xeon).", "PBEsol relaxation of a wire, in VASP, 2 runs (14 atoms): 181 to 185 s each on 32 vCPUs (AMD EPYC).", "r²SCAN relaxation of a wire, in VASP (14 atoms): 329 s on 32 vCPUs (AMD EPYC).", "r²SCAN single point of a wire, in VASP, 4 runs (14 atoms): 137 to 467 s each on 32 vCPUs (AMD EPYC).", "r²SCAN bands of a wire, in VASP (14 atoms): 739 s on 32 vCPUs (Intel Xeon).", "r²SCAN single point of a bulk crystal, in VASP (1 atoms): 57 s on 16 vCPUs (Intel Xeon).", "PBEsol bands of a wire, in VASP (14 atoms): 387 s on 32 vCPUs (Intel Xeon).", "PBEsol single point of a bulk crystal, in VASP (1 atoms): 27 s on 16 vCPUs (Intel Xeon).", "RPBE bands of a wire, in VASP (14 atoms): 410 s on 32 vCPUs (AMD EPYC).", "RPBE single point of a bulk crystal, in VASP (1 atoms): 29 s on 16 vCPUs (Intel Xeon).", "PBEsol bands with spin–orbit coupling of a wire, in VASP (14 atoms): 1,169 s on 32 vCPUs (AMD EPYC)."]}